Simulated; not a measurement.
{"formula": "CaTi4(AsO4)6", "space_group": "R-3", "property": "refractive index and optical absorption", "method": {"name": "r²SCAN by independent particles, moved to HSE06's gap, without excitons, local fields, phonons or spin–orbit coupling", "program": "dft", "known_error": "In our tests on 54 crystals with direct gaps over 1.2 eV, it missed the refractive index measured below the gap by 3% on average, while Abbe numbers were about a quarter too high, and absorption near the edge was often only half the measured."}, "notes": ["The onsets share the error of HSE06's gap. In our tests on 35 oxides of early transition metals to which it gave over 4 eV, HSE06's gap was always wider than the measured one, mostly an edge of absorption, by 1.0 eV on average.", "Coordinates of k are in the reciprocal axes of the conventional cell.", "The remaining notes are on the crystal's structure and ground state.", "In a wide-gap oxide of Ti, V, Nb, Ta, Mo or W, the gap in r²SCAN is typically 0 to 15% below the measured edge of absorption, by our tests."], "structure": {"cell": {"a": 8.62, "c": 22.641}, "sites": [["Ca", "3a", 0, 0, 0], ["Ti", "6c", 0, 0, 0.1452], ["Ti", "6c", 0, 0, 0.3578], ["As", "18f", 0.0049, 0.2836, 0.7474], ["O", "18f", -0.0027, 0.185, 0.8125], ["O", "18f", 0.0214, 0.1827, 0.0841], ["O", "18f", 0.0854, 0.2163, 0.4025], ["O", "18f", 0.09, 0.2122, 0.6943]], "relaxed_in": "r²SCAN", "starting_structure": "a guess, made by putting other elements into another crystal's structure, and relaxing or resizing it with learned potentials"}, "values": {"refractive_index_at_long_wavelengths": 1.86, "electronic_permittivity": 3.46, "refractive_index_at_589_nm": 1.9, "refractive_index_at_589_nm_by_polarisation": {"across c": 1.91, "along c": 1.9}, "birefringence_at_long_wavelengths": 0.007, "birefringence_at_589_nm": 0.008, "abbe_number": 27, "onset_of_direct_absorption_at_1_per_μm_eV": 4.87, "onset_above_band_gap_eV": 0.01, "onset_of_direct_absorption_at_10_per_μm_eV": 5.11, "direct_absorption_at_589_nm_per_μm": 0, "efficiency_of_an_ideal_solar_cell_0.5_μm_thick_by_direct_absorption_percent": 0.0}, "ground_state": {"method": "r²SCAN", "program": "dft", "energy_above_hull_meV_per_atom": 0, "magnetic_order": "none"}, "notes_on_the_results": {"notes": ["Every transition is moved up by 1.33 eV, which makes the least direct gap 4.87 eV, as in HSE06. That is also its band gap, to within 0.02 eV.", "The transition across r²SCAN's least direct gap, at a point near k = (0.69, −0.33, 0.12), is weak: its Kane energy 2|p|²/m is 0.02 eV, as a mean over polarisations (0.01 across c and 0.03 along c). The first transition at that point whose mean Kane energy is 1 eV or more lies 0.87 eV higher.", "Up to 12 eV, the mean ε₂, smoothed by 0.1 eV, has peaks of 5.2 at 5.9 eV, 3.7 at 7.9 eV and 2.8 at 9.3 eV."]}, "run_times": {"this_property": ["HSE06 single point with band energies (35 atoms, 16 k-points, bands at 6 k-points): 63 s on 16 vCPUs (AMD EPYC).", "r²SCAN single point with independent-particle optics (35 atoms, 50 k-points, 275 bands, k·p interpolation between the k-points): 33 s on 16 vCPUs (AMD EPYC).", "r²SCAN single point with independent-particle optics (35 atoms, 50 k-points, 1 k-point for the optics, 85 empty bands): 14 s on 16 vCPUs (AMD EPYC).", "Together these used 29 vCPU-minutes."]}}